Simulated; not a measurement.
{"formula": "CrRu4Al3", "space_group": "I4/mmm", "property": "Mössbauer parameters", "of": {"nucleus": "99Ru"}, "method": {"name": "r²SCAN", "program": "dft", "known_error": "In our tests its isomer shifts missed 11 measured ones by 0.06 mm/s on average, of a range of 1.9."}, "notes": ["The parameters are for atoms at rest. Velocities are for the γ ray of 89.4 keV. The coupling is eQVzz, for the excited level's tabulated quadrupole moment Q of +231 mb (Stone, IAEA, INDC(NDS)-0833, 2021).", "The isomer shift is against Ru metal, from the density at the nucleus by a straight line that is fitted to the measured shifts of 11 sites. Four of those are complex ions, which we calculated in salts of our own choice. We haven't compared this nucleus's calculated couplings with measured ones.", "The remaining notes are on the crystal's structure and ground state.", "r²SCAN puts the magnetic metals Cr, Fe and Co too low in energy beside many of their compounds, so one that has been made can seem unstable, most of all where that element is among its competing phases."], "structure": {"cell": {"a": 4.191, "c": 11.921}, "sites": [["Cr", "2a", 0, 0, 0], ["Ru", "8g", 0, 0.5, 0.1226], ["Al", "2b", 0, 0, 0.5], ["Al", "4e", 0, 0, 0.2513]], "relaxed_in": "r²SCAN", "starting_structure": "a guess, made by putting other elements into another crystal's structure, and relaxing or resizing it with learned potentials"}, "values": {"sites": {"Ru": {"isomer_shift_mm_per_s": -0.28, "quadrupole_coupling_mm_per_s": 0.24, "Vzz_1e21_V_per_m2": 3.06, "asymmetry": 0.41, "Vzz_axis": "at right angles to c"}}}, "ground_state": {"method": "r²SCAN", "program": "dft", "energy_above_hull_meV_per_atom": 9, "magnetic_order": "none"}, "notes_on_the_results": {"notes": ["By Löwdin's projections, Ru's d orbitals hold 7.51 electrons, and dxy + dx²−y² − (dxz + dyz)/2 − dz² is +0.15, with z along the axis of Vzz. These counts move charge from anions to cations, so they compare only between sites with like neighbours, and to about 0.03 electron. A positive imbalance makes Vzz more positive, but uneven p orbitals, which aren't counted, often outweigh it."]}, "run_times": {"this_property": ["r²SCAN single point with electric field gradients (8 atoms, 4,000 k-points): 14 s on 16 vCPUs (AMD EPYC).", "r²SCAN single point with electric field gradients (8 atoms, 1,944 k-points): 23 s on 4 vCPUs (AMD EPYC).", "r²SCAN single point (8 atoms, 864 k-points): 19 s on 4 vCPUs (AMD EPYC).", "Together these used 6.5 vCPU-minutes."]}}